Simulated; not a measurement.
{"formula": "LaCuMgFeO6", "space_group": "Pc", "property": "altermagnetism and spin splitting", "method": {"name": "r²SCAN+U (U = 3 eV on Cu and 2.5 eV on Fe)", "program": "dft", "known_error": "Its classing of a given order agreed with a second analysis for all 137 antiferromagnets in our tests, so it is as sure as the calculated order and structure."}, "notes": ["In the calculated order, spins are opposed in all of the Fe–Fe pairs at 5.14 Å and in none at 5.31 Å. The real crystal's pattern can be another.", "The remaining notes are on the crystal's structure and ground state.", "In our tests on oxides, the gap in r²SCAN with a U missed measured ones by 0.5 eV on average, and was about as often too wide as too narrow.", "r²SCAN+U can choose the wrong magnetic order, or give one to a crystal that really has none."], "values": {"is_altermagnet": false, "largest_spin_moment_within_a_sphere_μB": 3.23, "best_other_order_less_best_altermagnet_meV_per_magnetic_atom": -9.9}, "structure": {"cell": {"a": 5.143, "b": 5.309, "c": 9.453, "beta": 120.58}, "sites": [["La", "2a", 0, 0.2097, 0], ["Cu", "2a", 0.2459, 0.2439, 0.7507], ["Mg", "2a", 0.4321, 0.3075, 0.4881], ["Fe", "2a", 0.7248, 0.2604, 0.2486], ["O", "2a", 0.0445, 0.4775, 0.8132], ["O", "2a", 0.0978, 0.0453, 0.3038], ["O", "2a", 0.3949, 0.5008, 0.1833], ["O", "2a", 0.4608, 0.0467, 0.6779], ["O", "2a", 0.5896, 0.2958, 0.0316], ["O", "2a", 0.7957, 0.2382, 0.4566]], "relaxed_in": "r²SCAN+U (U = 3 eV on Cu and 2.5 eV on Fe)", "starting_structure": "a calculated one from the Alexandria database"}, "ground_state": {"method": "r²SCAN+U", "program": "dft", "energy_above_hull_meV_per_atom": 141, "magnetic_order": "antiferromagnetic"}, "notes_on_the_results": {"notes": ["It isn't an altermagnet, since a translation takes one spin's atoms to the other's, which makes the two spins' bands the same at every k-point. Of the orders that were searched, the best altermagnet lies 9.9 meV per Fe higher. That compares the best order of each sort on the structure and k-points of the search's rougher runs, and so leaves out what each gains by relaxing."]}}